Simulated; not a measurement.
{"formula": "C4H5N2O3P", "space_group": "P2_1/c", "property": "spin–orbit splittings at the band edges", "method": {"name": "r²SCAN with spin–orbit coupling", "program": "dft", "known_error": "In our tests on 11 semiconductors with no atom heavier than tellurium, r²SCAN's split-off energies were typically 5% under the measured ones (in Carrier and Wei, arXiv:cond-mat/0403409), while its gaps are usually too narrow, and its spin splittings have had only one test against measurement (Sakano et al., arXiv:1205.3005)."}, "notes": ["The bands, and so the gap, were made self-consistent with spin–orbit coupling, with no atom moved.", "The crystal has an inversion, which with time reversal keeps every level twofold, so no band's spins are split.", "The remaining notes are on the crystal's structure and ground state.", "In a crystal of molecules, the gap in r²SCAN+rVV10 was typically 35 to 45% narrower than by G₀W₀ in our tests."], "values": {"r²SCAN_gap_without_the_coupling_eV": 2.98, "r²SCAN_gap_with_the_coupling_eV": 2.98, "valence_top_at": "Γ", "conduction_bottom_at": "Γ", "valence_spin_splitting_meV": 0, "valence_spin_splitting_coefficient_α_eV_Å": 0, "conduction_spin_splitting_meV": 0, "conduction_spin_splitting_coefficient_α_eV_Å": 0}, "structure": {"cell": {"a": 7.648, "b": 11.237, "c": 7.143, "beta": 90.06}, "sites": [["C", "4e", -0.0028, 0.1884, 0.2844], ["C", "4e", 0.0493, 0.6927, 0.7359], ["C", "4e", 0.2264, 0.1353, 0.846], ["C", "4e", 0.2731, 0.2459, 0.3727], ["H", "4e", 0.0928, 0.6157, 0.241], ["H", "4e", 0.2123, 0.037, 0.3903], ["H", "4e", 0.3207, 0.0649, 0.8692], ["H", "4e", 0.3545, 0.6515, 0.5038], ["H", "4e", 0.4024, 0.2203, 0.4201], ["P", "4e", 0.271, 0.6482, 0.7933], ["O", "4e", 0.2602, 0.5471, 0.9382], ["O", "4e", 0.3443, 0.591, 0.6101], ["O", "4e", 0.3716, 0.7459, 0.3578], ["N", "4e", 0.0656, 0.1045, 0.7947], ["N", "4e", 0.1582, 0.1591, 0.3416]], "relaxed_in": "r²SCAN+rVV10", "starting_structure": "a measured one from the Crystallography Open Database"}, "ground_state": {"method": "r²SCAN+rVV10", "program": "dft", "energy_above_hull_meV_per_atom": 256, "magnetic_order": "none"}, "notes_on_the_results": {"notes": ["Without the coupling, neither edge is a threefold level that lies clear of the other bands, so no split-off energy is given.", "The remaining notes are on the crystal's structure and ground state.", "Its volume ends 6% smaller than in the measured structure from which it began. The calculation leaves out thermal and zero-point expansion."]}, "run_times": {"this_property": ["r²SCAN single point, 2 runs (60 atoms): 11 s (18 k-points) and 29 s (72 k-points) on 16 vCPUs.", "r²SCAN single point with band energies, 2 runs (60 atoms, 18 k-points): 19 s (bands at 15 k-points) and 59 s (bands at 68 k-points) on 16 vCPUs.", "r²SCAN+SOC single point with band energies (60 atoms, 18 k-points, with a search for the band edges): 51 min on 16 vCPUs (AMD EPYC).", "Together these used 14 vCPU-hours."]}}